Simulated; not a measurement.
{"formula": "Sr2SnGe", "space_group": "Amm2", "property": "Mössbauer parameters", "of": {"nucleus": "119Sn"}, "method": {"name": "r²SCAN", "program": "dft", "known_error": "In our tests its isomer shifts missed 27 measured ones by 0.12 mm/s on average, and its splittings were typically a quarter off, and too large for tin(II)."}, "notes": ["The parameters are for atoms at rest. Velocities are for the γ ray of 23.87 keV. The splitting has the sign of eQVzz, for the excited level's tabulated quadrupole moment Q of −132 mb (Stone, IAEA, INDC(NDS)-0833, 2021).", "The isomer shift is against CaSnO₃ or SnO₂, from the density at the nucleus by a straight line that is fitted to the measured shifts of 27 sites. How well it ranks similar crystals hasn't been tested.", "Spin–orbit coupling is left out, which can move the gradients at and beside Sn. In our tests it moved some heavy elements' by next to nothing, and Bi's in Bi₂Se₃ by over half."], "structure": {"cell": {"a": 4.356, "b": 4.982, "c": 11.752}, "sites": [["Sr", "2a", 0, 0, 0], ["Sr", "2b", 0.5, 0, 0.2734], ["Sn", "2a", 0, 0, 0.7064], ["Ge", "2b", 0.5, 0, 0.5567]], "relaxed_in": "r²SCAN", "starting_structure": "a calculated one from the Open Quantum Materials Database"}, "values": {"sites": {"Sn": {"isomer_shift_mm_per_s": 1.94, "quadrupole_splitting_mm_per_s": 1.81, "Vzz_1e21_V_per_m2": -20.5, "asymmetry": 0.63, "Vzz_axis": "along b"}}}, "ground_state": {"method": "r²SCAN", "program": "dft", "energy_above_hull_meV_per_atom": 17, "magnetic_order": "none"}, "notes_on_the_results": {"notes": ["By Löwdin's projections, Sn's valence shell holds 1.30 s and 2.93 p electrons, of which the p orbital along the axis of Vzz holds 1.19 electrons, and the two across it 0.87 each on average. These counts move charge from anions to cations, so they compare only between sites with like neighbours, and to about 0.03 electron. In our tests such counts followed large changes of a gradient, but not always those of about 10%. In a few test crystals an s electron was worth about +3.6 mm/s of shift, and a p electron −0.4."]}, "run_times": {"this_property": ["r²SCAN single point with electric field gradients, 2 runs (4 atoms): 17 s (3,234 k-points) and 32 s (7,800 k-points) on 16 vCPUs (AMD EPYC).", "r²SCAN single point (4 atoms, 1,760 k-points): 62 s on 4 vCPUs (Intel Xeon).", "Together these used 17 vCPU-minutes."]}}